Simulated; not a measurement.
{"reaction": "[TeCl₅]⁻ + Cl⁻ ⇌ [TeCl₆]²⁻", "what": "Binding of Cl⁻, to give Te(IV) with 6 × chloride, at a net charge of −2", "ligand": {"name": "chloride", "as_a_neutral_molecule": "HCl", "SMILES_without_its_movable_protons,_and_with_its_donors_numbered": "[Cl-:1]"}, "about": "An equilibrium in water at 25 °C and infinite dilution, of the sort that decides what wet etches, cleans and polishes dissolve and keep in solution. A complex here has one central atom, and is given in its lowest form found, with whatever number of bound waters that has. Ions and ligands are crossed to fill series, so many of these species would really precipitate, polymerise or react further, or form too slowly to be seen, and none of that is considered.", "series": ["Binding of Cl⁻, to give M(IV) with 6 × chloride, at a net charge of −2", "Binding of L, with a charge of −1, to give Te(IV) with 6 × L, at a net charge of −2", "Binding of Cl⁻, to give Te(IV) with n × chloride, at a net charge of +4 − n"], "method": {"solvent": "There are two models of the water, both inside a continuum. The fuller one gives each solute 12 explicit outer waters, beyond any that are bound to its centre. The other has no outer waters. The continuum has no hydrogen bonds, and hydrates small or highly charged ions too weakly, so without outer waters a reaction that neutralises charge is often too favourable by many powers of ten.", "structures": "The learned potential OrbMol-v2, with a cheap continuum and corrections from DFT, searched the number of bound waters, the donors, the protons' places, the shape and the conformation. The lowest forms were then relaxed in B3LYP-D4 by PySCF, in C-PCM water with SMD's radii, with def2-SVP on H to F, def2-TZVP on heavier atoms (less the main groups' f functions), and diffuse functions on N, chalcogens and halogens. They were ranked by their free energy in ωB97M-V, the main method, less 8 kJ/mol for each bound water, which is our estimate of its gain from outer waters. The lowest was given outer waters, as were any close second and any likely form with one or two more bound waters, which may last only among outer ones. The lowest of those was then taken, by that method and the potential's vibrations, or by DFT's own where those were in doubt. It's used in every method. The model with no outer waters uses the form from which that cluster was begun, which needn't be its own lowest. Except under its clusters, a species is described below as it is with no outer waters.", "outer_waters": "The learned potential searched about 250 arrangements of the outer waters on that form, and B3LYP-D4 relaxed the whole of the likeliest cluster in which the solute keeps its protons and ligands. Its vibrations are from one-sided differences of DFT's forces, less the potential's estimate of their anharmonic error. A solute X has the chemical potential of X(H₂O)₁₂, less that of (H₂O)₁₂ at a twelfth of the liquid's concentration. One minimum so stands for the liquid's many arrangements. Bound waters may come off as it relaxes, which leaves more than 12 outer ones, and those further ones are subtracted at water's own chemical potential. The solute's conformation isn't searched again among the waters, so it may keep an inner hydrogen bond that they would really open. A free ligand, or an ion with only water's ligands, usually has the mean of two or three independent searches. Any CCSD(T) value with outer waters is ωB97M-V's, plus what CCSD(T) changes in the reaction without them, in which each proton is for this counted as H₃O⁺ less H₂O. There is none if a species has another form among the waters.", "free_energies": "All methods share the terms for nuclear motion: a rigid rotor with B3LYP-D4's unscaled harmonic vibrations, from differences of its forces, with Grimme's free-rotor entropy for modes under about 100 cm⁻¹. Small imaginary wavenumbers, which waters' nearly free turns often give, count as real. The terms include the spin's multiplicity and the symmetry number, which for a complex and its clusters is that of its donors on the nearest ideal polyhedron, halved if it's chiral and its ligand isn't. A linear complex has the whole molecule's, if that is larger. Other forms, conformers and orbital degeneracy aren't counted. Solutes are at 1 mol/L, and water is the pure liquid.", "energies": "Final energies are single points by PySCF, in the def2-TZVPD basis with density fitting, in SMD's continuum of water at 25 °C, with SMD18's radii for Br and I and at least 2 Å for each metal. Elements past Kr have def2's scalar-relativistic core potentials, and there is no other relativity, no spin–orbit coupling and no counterpoise correction. The second continuum is C-PCM, with 1.2 times the van der Waals radii (1.32 Å for H, and at least 2.4 Å for metals) and no surface tensions. The values in a vacuum are on the same structures. There most ions with two or more negative charges don't bind their last electrons, which only the basis holds in. CCSD(T) is a composite estimate of its basis limit in a vacuum, with ωB97M-V's solvation energy added: Hartree–Fock in quadruple zeta, MP2's correlation extrapolated from triple and quadruple zeta (both by PySCF), and Psi4's DLPNO-CCSD(T) less its local MP2 in triple zeta, with its normal cut-offs, but for a tight one on pairs and looser ones on triples. The bases are jun-cc-pV(n+d)Z for H, B to F and Al to Cl, cc-pwCVnZ for the d block, and aug-cc-pwCVnZ less its highest diffuse shell for the heavier p block, with core potentials from Cu on. The d block's outer cores and the heavier p block's d shells are correlated, and other cores are frozen. On 14 small reactions of ours, the local approximation was 0.014 eV (0.6% of their mean size) from canonical CCSD(T) on average, and at most 0.04 eV (3%), and bound every complex a little too weakly.", "water": "With outer waters, a water molecule's chemical potential is the step from (H₂O)₁₂ to (H₂O)₁₃, by the means of about 16 searches of each. Without them, it's that of one molecule in the continuum, at 55.34 mol/L.", "properties": "Charges, spins and Wiberg's bond orders are of ωB97M-V's orbitals in SMD, in intrinsic atomic orbitals that are built on the free atoms' Hartree–Fock orbitals. The frontier levels are that calculation's too, where the lowest empty one is often a diffuse state, and the dipole is about the centre of mass.", "tests": "Of 464 species that were searched again with twice the starts, 13 came out over 14 kJ/mol lower with outer waters, which is 2.5 powers of ten in a constant, and 13 as much higher. The largest fall was 25 kJ/mol. Of 925 searches of outer waters on ions that had several, 1 ended over 25 kJ/mol above their middle one, or the lower of two. Such a stray is left out, but wouldn't be noticed in a complex with a ligand, which nearly always has only one. In 189 reactions with no outer waters, ωB97M-V/def2-QZVPPD was 2.9 kJ/mol from the main method on average (4.2% of their free energies' mean size). In 189 reactions with no outer waters, ωB97M-V by Psi4 was 0.9 kJ/mol from the main method on average (1.3% of their free energies' mean size).", "runs": "The runs below include those on rival forms, whose warnings needn't apply to the forms that are used."}, "results": [{"model": "with 12 outer waters", "equation": "[TeCl₅]⁻ + Cl⁻ ⇌ [TeCl₆]²⁻", "known_error": "Against 553 binding constants that were measured, or follow from measured constants, ωB97M-V's values with 12 outer waters were 2.5 powers of ten off on average (50% of their mean size), with a mean error of +1.8. The other methods' average misses were: PBE0-D3(BJ) 3.3, r²SCAN-D4 2.9, CCSD(T) 2.5 (on 131). Between like-charged cases that differ only in the ion or the ligand, the 2741 changes were off by 67% of their measured mean size, and 92% of the 1754 of a power of ten or more had the right sign. Within one oxidation state, the 2708 changes were off by 67% of their measured mean size, and 92% of the 1736 of a power of ten or more had the right sign. The check of ωB97M-V, whose marks were 2 powers of ten, 50% and 85%, was missed. For the 270 with a ligand that we class, like this one, as binding by one donor, the mean error was +0.3, with a standard deviation of 1.9. For the 12 with this case's charges, the mean error was −0.8, with a standard deviation of 2.0. For the 39 with this ligand, the mean error was −1.0, with a standard deviation of 2.0. Too few have this ion to give an error for those.", "scatter": "Independent searches of one solute's outer waters scatter by about 6 kJ/mol, which here is a standard deviation of about 1.5 in the value.", "log₁₀ K of binding": {"ωB97M-V": -0.1, "PBE0-D3(BJ)": 2.0, "r²SCAN-D4": 2.4, "CCSD(T)": 1.0}, "agreement": "The 4 methods differ in sign, and span 2.5. They share the structures and the model of the water, whose errors aren't in that spread."}, {"model": "with no outer waters", "equation": "[TeCl₅]⁻ + Cl⁻ ⇌ [TeCl₆]²⁻", "known_error": "Against 553 binding constants that were measured, or follow from measured constants, ωB97M-V's values with no outer waters were 9.3 powers of ten off on average (185% of their mean size), with a mean error of +9.3. The other methods' average misses were: PBE0-D3(BJ) 10.0, r²SCAN-D4 10.1, LC-ωPBE-D3(BJ) 10.4, CCSD(T) 9.1 (on 188). Between like-charged cases that differ only in the ion or the ligand, the 2741 changes were off by 121% of their measured mean size, and 93% of the 1754 of a power of ten or more had the right sign. Within one oxidation state, the 2708 changes were off by 120% of their measured mean size, and 93% of the 1736 of a power of ten or more had the right sign. The check of ωB97M-V, whose marks were 2 powers of ten, 50% and 85%, was missed. For the 270 with a ligand that we class, like this one, as binding by one donor, the mean error was +6.9, with a standard deviation of 5.1. For the 12 with this case's charges, the mean error was +3.5, with a standard deviation of 5.4. For the 39 with this ligand, the mean error was +8.3, with a standard deviation of 4.2. Too few have this ion to give an error for those.", "log₁₀ K of binding": {"ωB97M-V": 4.4, "PBE0-D3(BJ)": 6.9, "r²SCAN-D4": 8.3, "LC-ωPBE-D3(BJ)": 3.5, "CCSD(T)": 5.5}, "agreement": "The 5 methods agree in sign, and span 4.8, or 109% of ωB97M-V's value. They share the structures and the model of the water, whose errors aren't in that spread.", "in_another_continuum": {"ωB97M-V in C-PCM": 4.6}}], "free_energy's_parts_kJ_per_mol": {"ωB97M-V energy in a vacuum": 141.3, "ωB97M-V SMD solvation": -195.3, "B3LYP-D4 nuclear motion, with spin and symmetry": 28.7, "total with no outer waters": -25.2, "ωB97M-V change to the model with outer waters": 25.8, "total with 12 outer waters": 0.5}, "species": [{"species": "[TeCl₅]⁻", "spin": "singlet", "coordination_number": 5, "shape": "distorted square pyramidal", "bonds_to_the_centre": [{"donor": "Cl", "B3LYP-D4_lengths_Å": [2.388, 2.559, 2.56, 2.56, 2.561], "ωB97M-V_bond_orders": [0.82, 0.52, 0.52, 0.52, 0.52]}], "ωB97M-V_charges_e": {"Te": 1.57, "Cl, on average": -0.51}, "ωB97M-V_levels_eV": {"highest filled": -9.305, "lowest empty": -1.157}, "ωB97M-V_dipole_D": 1.04, "ωB97M-V_SMD_solvation_energy_kJ_per_mol": -179.4, "CCSD_T1_diagnostic": 0.0134, "B3LYP-D4_zero_point_energy_kJ_per_mol": 12.1, "symmetry_number": 4, "searched": {"relaxations by the learned potential": 176, "constitutions ranked by DFT": 4, "forms that DFT began to relax": 9}, "other_forms": [{"form": "[TeCl₅(H₂O)]⁻", "spin": "singlet", "shape": "octahedral", "donors": {"Cl": 5, "H₂O": 1}, "free_energy_above_it_with_no_outer_waters_kJ_per_mol": {"ωB97M-V": 14.0, "PBE0-D3(BJ)": 8.0, "r²SCAN-D4": 1.8, "LC-ωPBE-D3(BJ)": 18.5}}], "forms_compared_with_outer_waters": {"about": "Each is from its own search, and as DFT left it. Their free energies are by ωB97M-V and the learned potential's vibrations, and are unsure by about 10 kJ/mol. ", "forms": [{"form": "[TeCl₅]⁻", "spin": "singlet", "shape": "square pyramidal", "donors": {"Cl": 5}, "free_energy_kJ_per_mol": 0}, {"form": "[TeCl₅(H₂O)]⁻", "spin": "singlet", "shape": "octahedral", "donors": {"Cl": 5, "H₂O": 1}, "free_energy_kJ_per_mol": 10}]}, "its_clusters_with_outer_waters": [{"hydrogen_bonds_given_to_the_outer_waters": 0, "hydrogen_bonds_taken_from_them": 4, "ωB97M-V_charge_on_them_e": -0.15, "B3LYP-D4_bonds_to_the_centre_Å": {"Cl": [2.357, 2.55, 2.564, 2.571, 2.591]}, "ωB97M-V_chemical_potential_less_that_with_no_outer_waters_kJ_per_mol": 16.0}]}, {"species": "Cl⁻", "spin": "singlet", "ωB97M-V_most_negative_donor's_charge_e": -1.0, "ωB97M-V_levels_eV": {"highest filled": -8.9, "lowest empty": 2.17}, "ωB97M-V_dipole_D": 0.0, "ωB97M-V_SMD_solvation_energy_kJ_per_mol": -269.7, "CCSD_T1_diagnostic": 0.0066, "B3LYP-D4_zero_point_energy_kJ_per_mol": 0.0, "symmetry_number": 1, "its_clusters_with_outer_waters": [{"hydrogen_bonds_given_to_the_outer_waters": 0, "hydrogen_bonds_taken_from_them": 4, "ωB97M-V_charge_on_them_e": -0.25, "ωB97M-V_chemical_potential_less_that_with_no_outer_waters_kJ_per_mol": -32.2}, {"hydrogen_bonds_given_to_the_outer_waters": 0, "hydrogen_bonds_taken_from_them": 4, "ωB97M-V_charge_on_them_e": -0.27, "ωB97M-V_chemical_potential_less_that_with_no_outer_waters_kJ_per_mol": -30.5}, {"hydrogen_bonds_given_to_the_outer_waters": 0, "hydrogen_bonds_taken_from_them": 4, "ωB97M-V_charge_on_them_e": -0.26, "ωB97M-V_chemical_potential_less_that_with_no_outer_waters_kJ_per_mol": -31.9}]}, {"species": "[TeCl₆]²⁻", "spin": "singlet", "coordination_number": 6, "shape": "octahedral", "bonds_to_the_centre": [{"donor": "Cl", "B3LYP-D4_lengths_Å": [2.598, 2.599, 2.599, 2.599, 2.599, 2.601], "ωB97M-V_bond_orders": [0.48, 0.48, 0.48, 0.48, 0.48, 0.48]}], "ωB97M-V_charges_e": {"Te": 1.58, "Cl, on average": -0.6}, "ωB97M-V_levels_eV": {"highest filled": -8.422, "lowest empty": -0.183}, "ωB97M-V_dipole_D": 0.04, "ωB97M-V_SMD_solvation_energy_kJ_per_mol": -644.4, "CCSD_T1_diagnostic": 0.0124, "B3LYP-D4_zero_point_energy_kJ_per_mol": 13.0, "B3LYP-D4_symmetric_stretch_of_the_bonds_to_the_centre_cm⁻¹": 261, "symmetry_number": 24, "searched": {"relaxations by the learned potential": 176, "constitutions ranked by DFT": 1, "forms that DFT began to relax": 5}, "B3LYP-D4_harmonic_wavenumbers_cm⁻¹": "76 77 79 100 101 104 112 113 113 202 203 203 213 214 261", "B3LYP-D4_atoms_Å": "Te 0.000 0.000 0.000; Cl 1.191 2.087 -0.987; Cl -1.474 1.542 1.485; Cl -1.193 -2.089 0.990; Cl 1.783 -0.113 1.888; Cl 1.476 -1.539 -1.485; Cl -1.779 0.118 -1.891", "its_clusters_with_outer_waters": [{"hydrogen_bonds_given_to_the_outer_waters": 0, "hydrogen_bonds_taken_from_them": 7, "ωB97M-V_charge_on_them_e": -0.3, "B3LYP-D4_bonds_to_the_centre_Å": {"Cl": [2.501, 2.519, 2.522, 2.676, 2.676, 2.727]}, "ωB97M-V_chemical_potential_less_that_with_no_outer_waters_kJ_per_mol": 10.2}], "the_first_cluster's_B3LYP-D4_atoms_Å": "Te 0.000 0.000 0.000; Cl 1.322 1.974 -1.231; Cl -0.049 1.398 2.281; Cl -1.237 -1.868 1.159; Cl 2.339 -1.267 0.602; Cl -0.028 -1.279 -2.170; Cl -2.162 1.091 -0.622; O 3.440 3.268 0.882; H 2.706 2.959 0.316; H 3.032 3.461 1.763; O 3.750 -0.057 -2.192; H 3.437 -0.735 -1.566; H 3.096 0.660 -2.080; O 1.541 -0.341 4.496; H 1.646 -1.265 4.159; H 0.982 0.105 3.830; O 2.332 3.475 3.386; H 2.856 2.737 3.784; H 1.490 3.050 3.143; O 6.011 0.756 -0.789; H 5.256 0.479 -1.362; H 5.627 0.728 0.118; O 3.770 1.260 4.264; H 4.140 1.061 3.372; H 3.013 0.632 4.368; O 1.871 -2.840 3.397; H 1.954 -2.530 2.474; H 1.050 -3.358 3.410; O 5.725 3.582 -0.773; H 4.954 3.606 -0.172; H 5.910 2.622 -0.860; O 5.564 0.918 6.320; H 5.806 -0.019 6.326; H 4.931 1.008 5.566; O 4.570 0.870 1.611; H 4.186 1.738 1.330; H 3.887 0.220 1.354; O 8.084 -1.040 -1.033; H 8.871 -0.509 -1.228; H 7.353 -0.380 -0.945; O 0.482 -0.115 7.041; H 0.865 -0.198 6.136; H 1.142 0.389 7.539"}], "run_times": ["a search by a learned potential (OrbMol-v2, with a cheap continuum), with single points and forces by B3LYP-D4 in C-PCM water in PySCF, 2 runs (7 to 12 atoms): 89 to 124 s each on 8 vCPUs (AMD EPYC).", "relaxation of the likeliest forms by B3LYP-D4 in C-PCM water, in PySCF, 2 runs (7 to 12 atoms): 256 to 405 s each on 8 vCPUs (AMD EPYC, Intel Xeon).", "a search by a learned potential (OrbMol-v2, with a cheap continuum), with single points by B3LYP-D4 in C-PCM water in PySCF (3 atoms): 18 s on 8 vCPUs (AMD EPYC).", "relaxation of the likeliest forms by B3LYP-D4 in C-PCM water, in PySCF (3 atoms): 17 s on 4 vCPUs (AMD EPYC).", "vibrations by B3LYP-D4 in C-PCM water, in PySCF, 2 runs (3 to 6 atoms): 5 to 124 s each on 4 vCPUs (AMD EPYC).", "def2-TZVPD single points in PySCF, in four functionals in SMD water, and in ωB97M-V also in C-PCM and a vacuum, 8 runs (1 to 9 atoms): 9 to 244 s each on 4 vCPUs (AMD EPYC, Intel Xeon).", "vibrations by B3LYP-D4 in C-PCM water, in PySCF, 2 runs (7 to 9 atoms): 82 to 139 s each on 16 vCPUs (AMD EPYC, Intel Xeon).", "a search of outer waters by a learned potential (OrbMol-v2, with a cheap continuum), 6 runs (37 to 45 atoms): 417 to 823 s each on 32 vCPUs (AMD EPYC, Intel Xeon).", "relaxation with outer waters by B3LYP-D4 in C-PCM water, in PySCF, 6 runs (37 to 45 atoms): 310 to 1,210 s each on 16 vCPUs (AMD EPYC, Intel Xeon).", "def2-TZVPD single points in PySCF, in three functionals in SMD water, 3 runs (42 to 45 atoms): 776 to 1,665 s each on 16 vCPUs (AMD EPYC).", "vibrations with outer waters by B3LYP-D4 in C-PCM water, in PySCF, 7 runs (37 to 43 atoms): 642 to 1,672 s each on 32 vCPUs (AMD EPYC, Intel Xeon).", "single point by B3LYP-D4 in C-PCM water, in PySCF (1 atoms): 11 s on 4 vCPUs (AMD EPYC).", "def2-TZVPD single points in PySCF, in three functionals in SMD water, 3 runs (37 atoms): 535 to 639 s each on 8 vCPUs (AMD EPYC, Intel Xeon)."]}